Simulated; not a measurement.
{"series": "Knocking Mo, kicked with all its shared ligands, off a monolayer of MoS₂, along the normal, after a modification (S replaced by F)", "what_changes": "the coverage, and with it the site", "about": "These values are gathered from the members' own records, and the series may have further members that aren't given here. A pair of members is compared in the methods that have both. The methods disagree on it if two put it in opposite orders, each by more than any stated margin, and it's otherwise too close to tell if one is within that margin. Signs are counted likewise. A percentage is null where the mean size is within the margin. Agreement between methods doesn't show that they're right.", "quantities": [{"quantity": "the least kick that takes it off, in eV", "methods_and_checks": ["Molecular dynamics in r²SCAN in VASP, on few k-points, with each threshold found to within 3%. Where surfaces are compared, each has one site, chosen for its few bonds to the host, and beside a foreign atom if any is. It needn't be the easiest site. A group's atoms all get the same velocity, and the threshold for a recoil of just one of them could be quite different. A sample was searched again in other functionals. Three thresholds in r²SCAN were checked against electron-beam damage. A threshold's largest part is the energy to free an atom, which was checked by 24 elements' cohesive energies, without zero-point or spin–orbit terms. In r²SCAN those are a mean of 0.36 eV (6%) off, and the differences between elements 0.51 eV (25%), of which 94% have the right sign. The three thresholds meet the marks that were set beforehand, and those differences miss theirs, of 20%. Neither check has a surface of this sort, so it's unchecked."], "members": [{"member": "4 in the cell, or 2.9 per nm²: MoF₃ from atom 21, with 7 bonds to Mo and S", "note": "Its own record lists doubts.", "r²SCAN": 9.7}, {"member": "12 in the cell, or 8.6 per nm²: MoF₃ from atom 16, with 9 bonds to Mo and S", "r²SCAN": 11.5}]}, {"quantity": "the frozen removal energy, in eV", "methods_and_checks": ["In VASP, on few k-points. The energy to take the kicked atoms far away with every atom frozen, theirs and the slab's, as single points on the r²SCAN structure. The slab and the free atoms are each neutral, and each the lowest that a few starting spins led to. The other methods start from r²SCAN's electronic states, and only rVV10 has long-range dispersion. Nothing relaxes, so it's more than a desorption energy. It can't be measured."], "members": [{"member": "4 in the cell, or 2.9 per nm²: MoF₃ from atom 21, with 7 bonds to Mo and S", "note": "Its own record lists doubts.", "r²SCAN": 9.96, "r²SCAN+rVV10": 10.52, "PBEsol": 10.75, "RPBE": 7.95, "HSE06": 9.32}, {"member": "12 in the cell, or 8.6 per nm²: MoF₃ from atom 16, with 9 bonds to Mo and S", "r²SCAN": 12.06, "r²SCAN+rVV10": 12.61, "PBEsol": 12.73, "RPBE": 9.78, "HSE06": 11.15}], "agreement": {"margin": 0.1, "all methods": {"on_each_member's_sign": {"agree": 2, "disagree": 0}, "on_each_pair's_order": {"agree": 1, "disagree": 0}}, "r²SCAN+rVV10 against r²SCAN": {"on_each_member's_sign": {"agree": 2, "disagree": 0}, "on_each_pair's_order": {"agree": 1, "disagree": 0}, "mean_difference": 0.555, "mean_absolute_difference_as_percent_of_the_mean_size": 5.0, "mean_absolute_difference_in_changes_between_members_as_percent_of_their_mean_size": 0.5}, "PBEsol against r²SCAN": {"on_each_member's_sign": {"agree": 2, "disagree": 0}, "on_each_pair's_order": {"agree": 1, "disagree": 0}, "mean_difference": 0.73, "mean_absolute_difference_as_percent_of_the_mean_size": 6.6, "mean_absolute_difference_in_changes_between_members_as_percent_of_their_mean_size": 5.7}, "RPBE against r²SCAN": {"on_each_member's_sign": {"agree": 2, "disagree": 0}, "on_each_pair's_order": {"agree": 1, "disagree": 0}, "mean_difference": -2.15, "mean_absolute_difference_as_percent_of_the_mean_size": 19.5, "mean_absolute_difference_in_changes_between_members_as_percent_of_their_mean_size": 12.9}, "HSE06 against r²SCAN": {"on_each_member's_sign": {"agree": 2, "disagree": 0}, "on_each_pair's_order": {"agree": 1, "disagree": 0}, "mean_difference": -0.775, "mean_absolute_difference_as_percent_of_the_mean_size": 7.0, "mean_absolute_difference_in_changes_between_members_as_percent_of_their_mean_size": 12.9}}}]}